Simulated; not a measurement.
{"formula": "PtPb", "space_group": "P6_3/mmc", "property": "Bader charges", "method": {"name": "r²SCAN, with Bader's analysis of the density", "program": "our DFT code", "known_error": "In our tests on over 100 crystals, our DFT code's and VASP's mean charges of an element differed by 0.01 e in the median, and by about 0.3 e at most, in perchlorates, where our DFT code's match a calculation with all the electrons."}, "notes": ["A Bader charge is not an oxidation state: in a salt it's usually smaller, and in an alloy it also counts how the atoms share the space.", "Our own script averages the atoms' charges, and gives any maximum of the density on a bond between two like atoms of a non-metal or metalloid to those atoms.", "Electrons between the atoms, as in an electride, count as an atom's unless the density has a maximum there.", "The values leave out spin–orbit coupling."], "caution": "The crystal's structure or ground state is in some doubt; see the notes after the results.", "structure": {"cell": {"a": 4.32, "c": 5.522}, "sites": [["Pt", "2a", 0, 0, 0], ["Pb", "2c", "1/3", "2/3", 0.25]], "relaxed_in": "r²SCAN", "starting_structure": "a calculated one from the Materials Project"}, "values": {"mean_charges_e": {"Pt": -0.68, "Pb": 0.68}, "mean_basin_volumes_Å3": {"Pt": 22.5, "Pb": 22.2}}, "ground_state": {"method": "r²SCAN", "program": "our DFT code", "energy_above_hull_meV_per_atom": 0, "magnetic_order": "none"}, "notes_on_the_results": {"notes": ["The remaining notes are on the crystal's structure and ground state.", "Learned potentials relaxed some other structures of this formula and put them higher, and DFT didn't calculate them, so one may still be lower."]}, "run_times": {"this_property": ["Our DFT code, r²SCAN single point with Bader charges (4 atoms, 2,700 k-points): 17 s on 4 vCPUs (AMD EPYC)."]}}